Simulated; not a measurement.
{"formula": "SrAg2HfF8", "space_group": "Pmmm", "property": "band gap under pressure", "method": {"name": "r²SCAN, from cells of slightly less and more volume with the shape and atoms relaxed, at 0 K", "program": "dft", "known_error": "In our tests of r²SCAN on nine mostly stiff crystals without moments, the gap's dE/d ln V was on average 1.0 eV from the measured one and its dE/dP 7 meV per GPa, though a soft crystal's error per GPa can be many times that."}, "notes": ["The slopes leave out spin–orbit coupling, which can change them.", "The remaining notes are on the crystal's structure and ground state.", "r²SCAN puts Cu's and Ag's filled d levels too high, so such a compound's gap is typically 1 to 2 eV too narrow, and can close."], "caution": "Some of these results are doubtful; see the notes after them.", "values": {"gap_slope_with_pressure_meV_per_GPa": -7.6, "gap_slope_with_log_volume_eV": 0.55, "least_direct_gap_slope_with_log_volume_eV": 0.63, "hydrostatic_bulk_modulus_GPa": 72.9}, "structure": {"cell": {"a": 3.805, "b": 5.875, "c": 7.804}, "sites": [["Ag", "2q", 0, 0, 0.2442], ["Sr", "1f", 0.5, 0.5, 0], ["Hf", "1h", 0.5, 0.5, 0.5], ["F", "2m", 0, 0.251, 0], ["F", "2n", 0, 0.3059, 0.5], ["F", "4v", 0.5, 0.2862, 0.2919]], "relaxed_in": "r²SCAN", "starting_structure": "a calculated one from the Alexandria database"}, "ground_state": {"method": "r²SCAN", "program": "dft", "energy_above_hull_meV_per_atom": 74, "band_gap_eV": 2.9, "band_gap_with_spin_orbit_eV": 2.82, "magnetic_order": "none"}, "notes_on_the_results": {"notes": ["With 2% less and more volume (steps of 0.02 in ln V), and the shape and atoms relaxed, the pressure changes by +1.54 and −1.38 GPa, which is a bulk modulus of 72.9 GPa. Each 1% of volume changes a by 0.23%, b by 0.43% and c by 0.34%.", "The r²SCAN gap changes by −11 meV when squeezed and by +11 meV when stretched, so dE/d ln V is 0.55 eV and dE/dP is −7.6 meV per GPa.", "The least direct gap changes by −12 meV when squeezed and by +13 meV when stretched, so its dE/d ln V is 0.63 eV and its dE/dP is −8.6 meV per GPa.", "A slope of under 1 eV in the volume is within the method's error, so even its sign is unsure."]}, "run_times": {"this_property": ["r²SCAN relaxation in a fixed cell, 6 runs (12 atoms, 240 k-points): from 6 s (2 steps) to 15 s (4 steps) on 16 vCPUs, summing to 65 s.", "r²SCAN single point with band energies, 3 runs (12 atoms, 48 k-points): from 8 s (bands at 43 k-points) to 11 s (bands at 59 k-points) on 4 vCPUs (AMD EPYC), summing to 30 s.", "Together these used 19 vCPU-minutes."]}}